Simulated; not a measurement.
{"formula": "CeCrP2N6", "space_group": "C2/c", "property": "orbital make-up of the electronic states", "method": {"name": "r²SCAN, with Löwdin's projections of the states", "program": "our DFT code", "known_error": "In our tests on 61 crystals, our DFT code and VASP agreed within 0.05 eV on a centre and 1 point on a share nine times in ten, but another choice of orbitals often changes a share by 10 to 60% of itself, and typically moves a centre by 0.1 eV, or by 0.3 for an early metal's d and 0.7 for a metal's p."}, "notes": ["Our DFT code projects the states on free atoms' orbitals, made orthogonal by Löwdin's method, and our own script averages over energy, so counts and shares are approximate.", "A shell's centre is the mean energy of the middle 80% of its filled states, over all its element's atoms, and its marks are the means around their 10% and 90% points. Its count includes its share of the bonds, so a formally empty shell has one too.", "What a shell has below the lowest energy that is counted, as in the 2s bands of N, O and F, is left out, so its count can be short.", "Energies are from the Fermi level, and states are counted down to −12 eV. A shell may have gaps between its marks, so its centre is a mean and needn't be a level. Weight in a distant band can pull a mark far out, and the centre too.", "Densities of states are of both spins, and are converged to about 5%, except beside narrow peaks and in dips. Those at the Fermi level are averaged over about 0.1 eV, so beside a steep edge they take in its tail.", "The rest of the states lies in shells that aren't named, such as most elements' outer s, or in no orbital, as between the atoms. Most metals' empty p shells aren't projected on, so their neighbours' counts and shares take in part of that weight.", "The d shell of Ce is wide enough to take in part of the neighbours' states, so its weight in the filled states and at the Fermi level can be too high.", "These states are calculated without spin–orbit coupling, which would split Ce 4f.", "The remaining notes are on the crystal's structure and ground state.", "r²SCAN leaves the 4f electron of trivalent Ce at the Fermi level, which can make an insulator a metal. A partly filled 4f shell has several states in r²SCAN, and a calculation can end in one that is up to 0.1 eV per atom above the lowest.", "r²SCAN can give a metal moments that are too large, or that the real one lacks, and can choose the wrong order."], "values": {"filled_shells": {"Ce 5d": {"electrons_per_atom": 1.5, "centre_eV": -3.69, "lower_mark_eV": -6.9, "upper_mark_eV": -1.4}, "Ce 4f": {"electrons_per_atom": 1.0, "centre_eV": -1.46, "lower_mark_eV": -4.0, "upper_mark_eV": -0.2}, "Cr 3d": {"electrons_per_atom": 4.3, "centre_eV": -2.71, "lower_mark_eV": -6.1, "upper_mark_eV": -0.3}, "P 3p": {"electrons_per_atom": 1.3, "centre_eV": -6.64, "lower_mark_eV": -9.9, "upper_mark_eV": -3.1}, "N 2p": {"electrons_per_atom": 4.2, "centre_eV": -3.58, "lower_mark_eV": -7.5, "upper_mark_eV": -1.1}}, "states_at_the_fermi_level_per_eV_per_atom": 0.2, "mean_states_per_eV_per_atom_in_ranges_from_the_fermi_level": {"−1.5 to 0 eV": 0.45, "−0.3 to 0 eV": 0.3, "0 to 0.3 eV": 0.2, "0 to 1.5 eV": 0.77}, "shares_at_the_fermi_level_percent": {"N 2p": 40, "Cr 3d": 37, "Ce 4f": 16, "P 3p": 1, "Ce 5d": 1, "the rest": 5}, "states_at_the_fermi_level_per_eV_per_atom_of_its_element": {"Ce 5d": 0.025, "Ce 4f": 0.32, "Cr 3d": 0.75, "P 3p": 0.013, "N 2p": 0.14}}, "structure": {"cell": {"a": 9.586, "b": 8.792, "c": 5.245, "beta": 106.21}, "sites": [["Ce", "4e", 0, 0.1956, 0.25], ["Cr", "4e", 0, 0.5938, 0.25], ["P", "8f", 0.2116, 0.0897, 0.7784], ["N", "8f", 0.1115, 0.4205, 0.131], ["N", "8f", 0.1376, 0.2521, 0.6862], ["N", "8f", 0.1469, 0.0183, 0.011]], "relaxed_in": "r²SCAN", "starting_structure": "a calculated one from the Alexandria database"}, "ground_state": {"method": "r²SCAN", "program": "our DFT code", "energy_above_hull_meV_per_atom": 79, "magnetic_order": "ferromagnetic"}, "notes_on_the_results": {"notes": ["Within 1.5 eV of the Fermi level the density of states, per eV and atom and averaged over about 0.1 eV, is highest (2.91) at +1.25 eV. Unaveraged, it is under 0.002, as in a gap or a very light band, from about +0.52 to +0.92 eV."]}, "run_times": {"this_property": ["Our DFT code, r²SCAN single point with density of states (20 atoms, 252 k-points, 1,573-point k-mesh for the density of states, spin-polarised): 3.3 min on 16 vCPUs (Intel Xeon)."]}}